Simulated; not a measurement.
{"formula": "HgCr2S4", "space_group": "Fd-3m", "property": "the gap in a hybrid made for molecules, with unscreened exchange at long range", "method": {"name": "a long-range corrected hybrid, starting from the crystal as relaxed in r²SCAN", "program": "dft", "settings": {"hybrid": "CAM-B3LYP"}, "run_in": "CAM-B3LYP", "as_run": ["The DFT code calculated the crystal as relaxed in r²SCAN, with no atom moved and in its magnetic order, in CAM-B3LYP, which has 19% exact exchange at short range and 65% at long range, with parameters fitted to molecules."], "in_general": "CAM-B3LYP (Yanai et al., 2004) and LC-ωPBE (Vydrov and Scuseria, 2006) lack a crystal's screening. Spin–orbit coupling and zero-point motion are left out. Allowing for those, in our tests CAM-B3LYP's gaps were 1 to 3 eV too wide in semiconductors and main-group oxides, and LC-ωPBE's 4 to 5, reaching 5 and 7 with partly filled d shells. CAM-B3LYP was within about 1 eV in alkali halides and alkaline-earth fluorides. The DFT code gives the levels and the moments. Our own scripts find the band edges, taking levels between the k-mesh's points from a like hybrid of shorter range."}, "notes": ["The DFT code calculated the crystal as relaxed in r²SCAN, with no atom moved and in its magnetic order, in CAM-B3LYP, which has 19% exact exchange at short range and 65% at long range, with parameters fitted to molecules."], "structure": {"origin_choice": 2, "cell": {"a": 10.295}, "sites": [["Hg", "8a", 0.125, 0.125, 0.125], ["Cr", "16d", 0.5, 0.5, 0.5], ["S", "32e", 0.2658, 0.2658, 0.2658]], "relaxed_in": "r²SCAN", "starting_structure": "a calculated one from the Materials Project"}, "values": {"band_gap_by_CAM-B3LYP_in_eV": 3.58}, "notes_on_the_results": {"notes": ["Band gap (CAM-B3LYP): 3.58 eV, from the top of the valence bands at Γ in the majority spin to the bottom of the conduction bands at Γ in the other. The least direct gap within one spin is 3.72 eV, at Γ. r²SCAN's own gap is 0.42 eV, from a point near k = (0.22, 0.22, 0) to Γ, and its least direct gap within one spin is 0.50 eV. Here k is in the reciprocal axes of the conventional cell.", "Moments in CAM-B3LYP: Cr 2.85 (2.80 before) μB, with a net moment of 6.00 μB per formula unit."]}, "run_times": {"this_calculation": ["CAM-B3LYP single point (14 atoms, 3×3×3 k-mesh, spin-polarised): 80 s on 16 vCPUs (Intel Xeon).", "The DFT code, double-range-separated hybrid single point with band energies (14 atoms, 3×3×3 k-mesh, bands at 4 k-points, spin-polarised): 97 s on 16 vCPUs (AMD EPYC).", "Together these used 47 vCPU-minutes."]}}